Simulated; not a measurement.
{"film": "hydrogenated amorphous silicon carbonitride (SiCN:H) with 21% H", "guest": "Bi", "charge": "+1", "method": "Plane-wave PAW DFT in our DFT code, at Γ, in fixed periodic cells with one added atom of the guest. Many starts were proposed by a learned potential, and r²SCAN found every structure here, with a cutoff of 330 eV, coarse grids and a held total spin. Energies are single points at those structures, with a free spin and the program's search for lower electronic states, in r²SCAN, r²SCAN+rVV10 and PBEsol at 570 eV, and in HSE06 and DD-PBE0 at 510 eV. (The cutoffs are smooth, and the program's warnings quote their upper ends, 10% higher.) Another method may prefer another site, spin or path than r²SCAN's. DD-PBE0 is PBE0 with 1/ε∞ of exact exchange, here 0.23. A full shell with a wide gap was tested for a magnetic state only in r²SCAN. There is no spin–orbit coupling, and no thermal or zero-point term. A cell's highest filled and lowest empty Kohn–Sham levels are given where they lie at the guest, shifted for its images, which can put them outside the gap.", "cells": "The film is modelled by 5 periodic cells, with no surface, which were chosen from 12 for a low energy and a wide gap. Each was built from chosen groups, with no dangling bond, by Wooten, Winer and Weaire's bond switching on our own rough springs, at a chosen 2.35 g/cm³, so its chemistry is assumed, and a deposited film has more defects. The learned potential PET-MAD-S 1.6 then relaxed each, with or without a brief anneal, and kept whichever of 60 or more local disturbances lowered it, and r²SCAN+rVV10 relaxed it to zero stress. This record uses 2 of them. Once relaxed, the first has one twofold N.", "check_against_measurements": "This film and charge haven't been checked. In the method's main check, which it missed, singly charged ions' barriers in SiO₂ and As₂Se₃ were about a quarter too low. Six looser comparisons were from 56% too low to 31% too high, and four disputed or doubtful measurements were missed by factors of 2 to 9.", "known_errors": "Cells' barriers scatter by a median 21% of their mean. A missed chain leaves a barrier too high, and a missed site too low. Searched twice as hard from another seed, 11 barriers under 2.8 eV moved by a mean of 7% (37% at worst). Higher ones are usually too high: 11 moved by a mean of 12% (39% at worst), mostly downwards. The RPA, at r²SCAN's structures, differed from 113 full shells' barriers by a mean of 4%, and VASP's r²SCAN from 14 barriers by 1%. In cells four times as large, 9 barriers at charge +1 moved by a mean of 1.4%, and 3 other saddles weren't found again. Real films have rarer and deeper traps, and other defects, than a few small cells do.", "film_alone": {"atoms_in_a_cell": {"Si": 46, "N": 32, "C": 26, "H": 28}, "density_g_per_cm3": 2.51, "r²SCAN_permittivity_at_Γ_as_a_median_of_three_cells": {"static": 7.48, "optical": 4.29}, "gap_at_Γ_eV": {"r²SCAN": 3.16, "r²SCAN+rVV10": 3.14, "PBEsol": 2.68, "HSE06": 3.91, "DD-PBE0": 4.5}, "flaws_summed_over_these_cells": {"N with 2 bonds": 1, "C with 5 bonds": 1, "Si with 5 bonds": 1, "N with 4 bonds": 1}}, "definitions": "A cell's barrier is the highest top on the lowest chain of hops found that takes the guest from its lowest site to a site at least 10 Å away, and counts from the lowest site. The search, in r²SCAN, pulled the guest from the low sites in many directions, ran elastic bands between some of them, converged the saddles that mattered, and relaxed to both sides of each. The other methods were run only at the first site and r²SCAN's one or two highest tops, so they can miss their own highest. It's that atom's own barrier, with no field and no other defect. The charge is the whole cell's, and the barrier has no correction for its images. The film's strain energy is that of its atoms as they stand, with the guest taken away, over the untouched film. Its lasting change compares the last site with the first, each emptied and relaxed. Two of the film's atoms count as bonded up to 0.33 Å over their covalent radii's sum, unless both are Si, Ge, B or P and they share two or more N, O or C neighbours. A bond is listed as broken or made only if their distance also changes by over 0.5 Å, and a metal's contacts with metals, Si or Ge aren't listed.", "this_charge's_mean_energy_over_the_stablest_at_mid-gap_eV": {"r²SCAN": 0.02, "HSE06": 0.0}, "methods_spread_percent_of_r²SCAN's": 10, "methods_agree_on_the_cells'_order": true, "rates": {"about": "log₁₀ of the rate a second of such a move, from each method's mean barrier, with an assumed prefactor of 10¹³ a second, no field, and the film and the charge unchanged. An error of 0.2 eV is 1.5 powers of ten at 400 °C.", "100 °C": {"r²SCAN": -41.3, "r²SCAN+rVV10": -41.2, "PBEsol": -36.0, "HSE06": -41.7, "DD-PBE0": -41.6, "r²SCAN's_slowest_and_fastest_cells": [-45.7, -36.8]}, "400 °C": {"r²SCAN": -17.1, "r²SCAN+rVV10": -17.0, "PBEsol": -14.2, "HSE06": -17.3, "DD-PBE0": -17.2, "r²SCAN's_slowest_and_fastest_cells": [-19.6, -14.6]}}, "by_cell": {"cell 1": {"search": "8 paths that a learned potential proposed, 402 pulls (157 of them drawing together atoms of the film that had lost a bond) and 13 bands met 167 sites and 53 converged saddles, in 18,592 force calls, of which the last 7,506 gained little or nothing.", "r²SCAN": {"lowest_site": {"film's_bonds_changed": {"broken": {"Si–C": 3, "Si–N": 4}, "made": {"Si–N": 3, "Si–C": 2}}, "neighbours_Å": "N 2.13, N 2.14, Si 2.60", "guest's_Bader_charge_e": 1.06, "cell's_moment_μB": 0, "highest_filled_level": {"over_the_film's_valence_edge_eV": -0.07, "share_on_the_guest": 0.19}, "film's_strain_energy_eV": 1.54, "atoms_within_3.6_Å_of_the_guest_xyz": "N -1.83 0.91 -0.60; N -0.72 -0.31 1.99; H 1.20 -1.33 -1.88; Si 0.65 2.27 1.08; H 0.57 0.03 -2.80; H 2.17 -1.80 1.11; H 2.69 1.42 0.39; H -1.84 -1.21 -2.21; N 2.32 1.78 1.27; C 0.95 -0.97 -2.88; Si -0.76 -1.93 2.52; H -0.90 -2.86 1.37; Si -0.56 0.78 3.33; Si -3.09 1.63 0.37; Si -2.23 2.00 -1.91; H -2.63 -2.29 0.72; H 0.83 -3.46 0.00"}, "highest_top": {"distance_from_the_lowest_site_Å": 2.7, "film's_bonds_changed_since_then": {"broken": {"Si–N": 2, "Si–C": 1, "Si–H": 1}, "made": {"Si–C": 2, "Si–N": 4}}, "neighbours_Å": "H 1.81, H 2.33, Si 2.64", "guest's_Bader_charge_e": 0.89, "cell's_moment_μB": 0, "lowest_empty_level": {"over_the_film's_valence_edge_eV": 0.48, "share_on_the_guest": 0.45}, "film's_strain_energy_eV": 3.72, "atoms_within_3.6_Å_of_the_guest_xyz": "H 0.90 1.51 -0.43; H 0.87 -1.06 -1.89; H -1.48 0.14 -1.89; Si 0.00 -0.51 2.59; H 2.42 1.06 0.22; H -1.70 -2.17 -0.03; H 0.00 2.86 0.17; N 2.79 0.33 0.82; H -0.17 -3.04 -0.09; C 1.39 -0.64 -2.78; N -0.40 2.98 1.10; H 2.15 0.05 -2.41; C -1.56 0.39 -2.95; C -1.25 -3.15 -0.24"}, "hops": [{"top_eV": 3.75, "neighbours_at_the_top_Å": "H 2.16, H 2.17", "next_site_eV": 2.56, "neighbours_there_Å": "H 1.79, N 2.32, Si 2.65", "guest_moves_Å": 3.3, "film's_largest_move_Å": 2.2, "lesser_sites_passed": 2}, {"top_eV": 4.35, "neighbours_at_the_top_Å": "H 1.81, H 2.33, Si 2.64", "next_site_eV": 2.91, "neighbours_there_Å": "H 1.81, N 2.31, H 2.38, Si 2.62", "guest_moves_Å": 1.0, "film's_largest_move_Å": 2.4, "lesser_sites_passed": 2}, {"top_eV": 4.29, "neighbours_at_the_top_Å": "H 2.00, N 2.28", "next_site_eV": 1.42, "neighbours_there_Å": "H 1.82, N 2.29, Si 2.60", "guest_moves_Å": 1.2, "film's_largest_move_Å": 2.0, "lesser_sites_passed": 1}, {"top_eV": 4.13, "neighbours_at_the_top_Å": "N 2.28, C 2.69, Si 2.72, Si 2.80", "next_site_eV": 2.14, "neighbours_there_Å": "H 1.77, H 1.81, Si 2.63, N 2.75", "guest_moves_Å": 1.6, "film's_largest_move_Å": 3.0, "lesser_sites_passed": 2}, {"top_eV": 4.12, "neighbours_at_the_top_Å": "H 1.87, H 2.17, N 2.39", "next_site_eV": 1.53, "neighbours_there_Å": "H 1.79, N 2.25, N 2.49, N 2.58, N 2.60", "guest_moves_Å": 2.0, "film's_largest_move_Å": 2.2, "lesser_sites_passed": 3}, {"top_eV": 3.87, "neighbours_at_the_top_Å": "H 1.78, H 2.11, N 2.23, N 2.23", "next_site_eV": 3.75, "neighbours_there_Å": "H 1.79, H 2.09, N 2.26, N 2.27, N 2.72", "guest_moves_Å": 4.5, "film's_largest_move_Å": 4.0, "lesser_sites_passed": 4}], "film's_bonds_changed_at_the_end": {"broken": {"Si–N": 5, "Si–C": 1, "Si–H": 1}, "made": {"Si–C": 2, "Si–N": 6, "Si–Si": 1}}, "lasting_change_in_the_film_eV": 2.86}}, "cell 2": {"search": "11 paths that a learned potential proposed, 490 pulls and 16 bands met 226 sites and 47 converged saddles, in 22,295 force calls, of which the last 9,441 gained little or nothing.", "r²SCAN": {"lowest_site": {"film's_bonds_changed": {"broken": {"Si–N": 1, "Si–C": 1}}, "neighbours_Å": "H 2.21, C 2.44, N 2.57, Si 2.62", "guest's_Bader_charge_e": 0.86, "cell's_moment_μB": 0, "lowest_empty_level": {"over_the_film's_valence_edge_eV": 1.27, "share_on_the_guest": 0.27}, "film's_strain_energy_eV": 1.89, "atoms_within_3.6_Å_of_the_guest_xyz": "H -1.30 -0.09 -1.79; C 1.63 -1.80 0.24; H -2.31 0.77 0.34; H -0.29 1.90 1.58; H 1.40 1.58 1.39; N 0.66 -0.22 2.48; Si -1.47 -1.99 0.86; H -0.06 -0.94 2.64; Si 2.26 -1.29 -1.37; Si 2.04 -1.21 1.99; H -1.72 1.25 2.29; H 1.36 2.58 -1.50; C -0.90 1.97 2.47; C -3.16 0.94 -0.31; H -3.24 0.12 -1.01; Si -1.12 -0.20 -3.28; C -2.42 -1.31 2.18; Si 0.73 -3.47 0.34; C 3.23 0.23 -1.50"}, "highest_top": {"distance_from_the_lowest_site_Å": 10.9, "film's_bonds_changed_since_then": {"broken": {"Si–N": 1, "Si–C": 1}}, "neighbours_Å": "N 2.35, C 2.42, Si 2.58, N 2.65", "guest's_Bader_charge_e": 0.92, "cell's_moment_μB": 0, "highest_filled_level": {"over_the_film's_valence_edge_eV": -0.19, "share_on_the_guest": 0.25}, "film's_strain_energy_eV": 5.87, "atoms_within_3.6_Å_of_the_guest_xyz": "N -0.88 1.05 1.91; C -1.93 -1.08 -0.98; Si -1.29 1.66 -1.50; N 0.66 -1.45 -2.11; H 2.59 0.00 0.68; H -2.67 -0.34 -1.23; H 0.89 2.14 -1.91; Si -2.40 -1.72 0.61; N 0.13 2.67 -1.51; N -1.27 -2.39 1.63; N 1.52 -2.17 1.85; Si -1.04 -1.85 -2.45; Si 2.80 -1.46 0.88; Si -1.90 2.32 1.44; C -2.51 2.38 -0.32; Si 1.41 -2.89 -1.39; Si 0.17 -3.23 1.34; Si -0.73 0.40 3.49"}, "hops": [{"top_eV": 2.09, "neighbours_at_the_top_Å": "H 2.32, N 2.37, C 2.50, Si 2.50, Si 2.67, N 2.72", "next_site_eV": 1.28, "neighbours_there_Å": "N 2.25, H 2.38, N 2.55, Si 2.62", "guest_moves_Å": 2.5, "film's_largest_move_Å": 1.8, "lesser_sites_passed": 2}, {"top_eV": 2.78, "neighbours_at_the_top_Å": "N 2.16, H 2.30", "next_site_eV": 1.4, "neighbours_there_Å": "N 2.24, C 2.69, Si 2.92", "guest_moves_Å": 3.8, "film's_largest_move_Å": 0.7}, {"top_eV": 2.02, "neighbours_at_the_top_Å": "N 2.45, C 2.67, Si 2.97", "next_site_eV": 0.37, "neighbours_there_Å": "H 1.80, C 2.36, Si 2.72", "guest_moves_Å": 1.4, "film's_largest_move_Å": 2.6, "lesser_sites_passed": 3}, {"top_eV": 1.31, "neighbours_at_the_top_Å": "H 1.84, Si 2.71", "next_site_eV": 0.77, "neighbours_there_Å": "H 1.79, N 2.39, Si 2.67", "guest_moves_Å": 1.4, "film's_largest_move_Å": 2.4, "lesser_sites_passed": 1}, {"top_eV": 1.79, "top_is": "the highest point of a pull or a band, as no saddle converged", "neighbours_at_the_top_Å": "H 1.90", "next_site_eV": 1.03, "neighbours_there_Å": "H 2.03, N 2.37, N 2.61", "guest_moves_Å": 0.3, "film's_largest_move_Å": 1.9}, {"top_eV": 3.69, "top_is": "the highest point of a pull or a band, as no saddle converged", "neighbours_at_the_top_Å": "N 2.35, C 2.42, Si 2.58, N 2.65", "next_site_eV": 2.24, "neighbours_there_Å": "C 2.32, N 2.37, Si 2.58, N 2.62", "guest_moves_Å": 3.7, "film's_largest_move_Å": 1.7, "lesser_sites_passed": 2}], "film's_bonds_changed_at_the_end": {"broken": {"Si–N": 2, "Si–C": 1}, "made": {"Si–N": 1}}, "lasting_change_in_the_film_eV": 2.71}}}, "doubts": ["Some of these results are doubtful; see the notes after them."], "notes_on_the_results": {"doubts": ["At the lowest site in cell 1, the guest binds to or undoes a flaw of the cell's own (C with 5 bonds), which may hold some of the charge, and may be rarer in a real film.", "In cell 1 the guest leaves the film damaged, so a lower way probably exists, which may be a collective one.", "The highest top in cell 2 is the highest point of a pull or a band, as no saddle converged, so it's rough, and more often too high than too low.", "At the lowest site in cell 2, the guest binds to or undoes a flaw of the cell's own (N with 4 bonds), which may hold some of the charge, and may be rarer in a real film.", "In cell 2 the guest leaves the film damaged, so a lower way probably exists, which may be a collective one.", "In cell 2 a clearly lower chain goes 9.5 Å, so the barrier depends much on the distance that is asked."]}, "run_times": ["further relaxations at one charge, in r²SCAN at the searches' cutoff, in our DFT code, 2 runs (133 atoms): 54 to 79 s each on one H100.", "a stretch of the search for hops, in r²SCAN at the searches' cutoff, in our DFT code, 5 runs (133 atoms): 326 to 1,624 s each on one H100.", "searches for saddles and their ends with a learned potential, and not DFT, 4 runs (133 atoms): 153 to 306 s each on one shared H100.", "saddles from proposed paths, in r²SCAN at the searches' cutoff, in our DFT code, 2 runs (133 atoms): 245 to 319 s each on one H100.", "bands that could complete a lower chain, in r²SCAN at the searches' cutoff, in our DFT code, 2 runs (133 atoms): 67 to 79 s each on one H100.", "single points in r²SCAN, with the search for lower states, in our DFT code, 8 runs (132 to 133 atoms): 105 to 972 s each on 8 vCPUs (AMD EPYC 9755).", "single points in r²SCAN, then r²SCAN+rVV10, then PBEsol, with the search for lower states, in our DFT code, 5 runs (133 atoms): 139 to 304 s each on 8 vCPUs (AMD EPYC 9755).", "single points in HSE06, then DD-PBE0, with the search for lower states, in our DFT code, 5 runs (133 atoms): 27 to 66 s each on one H100.", "relaxations of the film with the guest taken out, in r²SCAN at the searches' cutoff, in our DFT code, 2 runs (132 atoms): 230 to 476 s each on 4 vCPUs (AMD EPYC 9755)."]}